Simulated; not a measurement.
{"formula": "SrBe2(PO4)2", "space_group": "P2_1/c", "property": "relaxed structure and formation energy", "method": {"name": "r²SCAN", "program": "dft", "known_error": "On oxides and halides in our tests, it missed measured formation enthalpies by 0.07 eV per atom and volumes by 1% on average. Its competing phases and elements may have used any of our builds. Put on one zero, their energies agreed within 0.13 meV per atom in nine of ten, but about one magnetic run in fifty ended in another state."}, "notes": ["A learned potential took the relaxation's first steps, and DFT finished it. No distortion of lower symmetry was looked for, except any that an order of spins or orbitals brings, so the crystal may be unstable against one.", "The hull is built from a list of measured and predicted phases of these elements, in the same method. Most of those were relaxed by a learned potential and then loosely by DFT, which in a few left the potential's cell as it was.", "A label such as Be1 counts that element's sites, in the structure's order.", "The formation energy is relative to fcc Sr (ferromagnetic in r²SCAN, unlike the real metal; the moments lower that metal by about 8 meV per Sr atom), hcp Be, black P (measured enthalpies usually start from red P or else from white P, which lies higher) and O₂ molecules.", "Our list of phases has no other structure of this formula, so none was compared.", "The gap in r²SCAN is typically 20 to 30% too narrow, by our tests."], "structure": {"cell": {"a": 8, "b": 8.994, "c": 8.414, "beta": 90.13}, "sites": [["Sr", "4e", 0.2443, 0.0877, 0.3906], ["Be", "4e", 0.071, 0.081, 0.7726], ["Be", "4e", 0.4264, 0.693, 0.4366], ["P", "4e", 0.0637, 0.6953, 0.4335], ["P", "4e", 0.4378, 0.0857, 0.7684], ["O", "4e", 0.0095, 0.5879, 0.2997], ["O", "4e", 0.0492, 0.6426, 0.8719], ["O", "4e", 0.0626, 0.1812, 0.9296], ["O", "4e", 0.2392, 0.6617, 0.4914], ["O", "4e", 0.2592, 0.0934, 0.6986], ["O", "4e", 0.4436, 0.1867, 0.9139], ["O", "4e", 0.4438, 0.6385, 0.8649], ["O", "4e", 0.494, 0.5731, 0.3054]], "relaxed_in": "r²SCAN", "before_relaxation": {"source": "a calculated one from the Materials Project", "space_group": "P2_1/c", "cell": {"a": 8.077, "b": 9.079, "c": 8.511, "beta": 90.15}, "sites": [["Sr", "4e", 0.2443, 0.0874, 0.3909], ["Be", "4e", 0.0714, 0.0813, 0.7736], ["Be", "4e", 0.4263, 0.6931, 0.4366], ["P", "4e", 0.0637, 0.6955, 0.4332], ["P", "4e", 0.4377, 0.0857, 0.769], ["O", "4e", 0.0095, 0.587, 0.3009], ["O", "4e", 0.0475, 0.6429, 0.871], ["O", "4e", 0.0613, 0.1819, 0.9294], ["O", "4e", 0.2394, 0.6641, 0.49], ["O", "4e", 0.2591, 0.0929, 0.6997], ["O", "4e", 0.4446, 0.1873, 0.9138], ["O", "4e", 0.4448, 0.6383, 0.8645], ["O", "4e", 0.4941, 0.5727, 0.3066]]}}, "values": {"formation_energy_eV_per_atom": -2.927, "energy_above_hull_meV_per_atom": 0, "cohesive_energy_eV_per_atom": 5.92, "band_gap_eV": 6.54, "gap_is_direct": true, "least_direct_gap_eV": 6.54, "density_g_per_cm3": 3.24, "volume_Å3_per_atom": 11.64, "magnetic_order": "none", "dimensions_of_bonding": 3, "is_polar": false, "nearest_neighbours_Å": {"P–O": 1.52, "Be–O": 1.59, "Sr–O": 2.56}, "neighbours": {"Sr": "8 O (7 at 2.56 to 2.67 and 1 at 3.13 Å) [2 more O at 3.26 to 3.29 Å]", "Be1 and Be2": "4 O at 1.59 to 1.64 Å [BeO₄ tetrahedron, angles 103 to 114°]", "P1 and P2": "4 O at 1.52 to 1.55 Å", "O1, O3, O5, O6, O7 and O8": "1 P at 1.53 to 1.55 Å, 1 Be at 1.60 to 1.64 Å and 1 Sr at 2.56 to 2.67 Å", "O2": "1 P at 1.55 Å, 1 Be at 1.64 Å and 2 Sr at 2.60 and 3.13 Å", "O4": "1 P at 1.52 Å and 1 Be at 1.59 Å"}, "shortest_distances_of_other_pairs_Å": {"Sr–Be": 3.25, "Sr–P": 3.27, "Be–Be": 3.82}, "lowest_mixture_of_other_formulas": [{"formula": "Be3(PO4)2", "space_group": "C2/c", "share_of_atoms": 0.5, "formation_energy_eV_per_atom": -2.707, "structure_is_by_analogy": true}, {"formula": "Sr2P2O7", "space_group": "Pnma", "share_of_atoms": 0.423, "formation_energy_eV_per_atom": -3.023, "structure_is_from": "the Materials Project"}, {"formula": "BeO", "space_group": "P6_3mc", "share_of_atoms": 0.077, "formation_energy_eV_per_atom": -2.978, "structure_is_from": "the Materials Project"}], "energy_above_that_mixture_meV_per_atom": -65}, "measured": ["Measured: density 3.244 g/cm³ (strontiohurlbutite, calculated from X-ray cell, X-ray diffraction)."], "notes_on_the_results": {"notes": ["Through its 8 O, Sr shares edges with 1 Sr, 2 Be and 2 P, and corners with 4 Be and 4 P. Through its 4 O, Be1 shares edges with 2 Sr, and corners with 1 Sr and 4 P. Through its 4 O, Be2 shares corners with 3 Sr and 4 P. Through its 4 O, each P shares an edge with 1 Sr, and corners with 2 Sr and 4 Be.", "The relaxed crystal is itself among the listed phases, one from the Materials Project, and the Materials Project or the COD lists a sample in its space group.", "No moments survive from a start with parallel spins.", "The band gap is direct, at Γ. The valence bands are as high at a point near k = (0.5, 0.33, 0), to within 0.01 eV. Here k is in the reciprocal axes of the conventional cell."]}, "run_times": {"relaxation_and_ground_state": ["The learned potential PET-MAD, first guess at the structure, which DFT may not use (52 atoms): 28 s on 4 vCPUs (AMD EPYC).", "r²SCAN single point, 2 runs (52 atoms): 20 s (3×3×3 k-mesh, spin-polarised) and 20 s (72 k-points) on 16 vCPUs (AMD EPYC).", "r²SCAN relaxation (52 atoms, 3×3×3 k-mesh, 4 steps): 19 s on 16 vCPUs (AMD EPYC).", "r²SCAN single point with band energies, 2 runs (52 atoms, 3×3×3 k-mesh): 23 s (bands at 30 k-points) and 39 s (bands at 69 k-points) on 16 vCPUs (AMD EPYC).", "Together these used 34 vCPU-minutes."]}}